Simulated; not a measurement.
{"formula": "CaVAsO6", "space_group": "P-31c", "property": "refractive index and optical absorption", "method": {"name": "r²SCAN by independent particles, moved to HSE06's gap, without excitons, local fields, phonons or spin–orbit coupling", "program": "dft", "known_error": "In our tests on 54 crystals with direct gaps over 1.2 eV, it missed the refractive index measured below the gap by 3% on average, while Abbe numbers were about a quarter too high, and absorption near the edge was often only half the measured."}, "notes": ["The onsets share the error of HSE06's gap. In our tests on 25 oxides of early transition metals to which it gave 2 to 4 eV, HSE06 missed the measured gap, mostly an edge of absorption, by 0.4 eV on average, and was usually too wide.", "The remaining notes are on the crystal's structure and ground state.", "The gap in r²SCAN is typically 20 to 30% too narrow, by our tests."], "structure": {"cell": {"a": 4.913, "c": 10.053}, "sites": [["Ca", "2b", 0, 0, 0], ["V", "2c", "1/3", "2/3", 0.25], ["As", "2d", "2/3", "1/3", 0.25], ["O", "12i", 0.0067, 0.383, 0.6476]], "relaxed_in": "r²SCAN", "starting_structure": "a calculated one from the Alexandria database"}, "values": {"refractive_index_at_long_wavelengths": 2.16, "electronic_permittivity": 4.66, "refractive_index_at_589_nm": 2.27, "refractive_index_at_589_nm_by_polarisation": {"across c": 2.34, "along c": 2.13}, "birefringence_at_long_wavelengths": 0.182, "birefringence_at_589_nm": 0.213, "abbe_number": 13, "onset_of_direct_absorption_at_1_per_μm_eV": 3.4, "onset_above_band_gap_eV": 0.29, "onset_of_direct_absorption_at_10_per_μm_eV": 3.62, "direct_absorption_at_589_nm_per_μm": 0, "efficiency_of_an_ideal_solar_cell_0.5_μm_thick_by_direct_absorption_percent": 1.8}, "ground_state": {"method": "r²SCAN", "program": "dft", "energy_above_hull_meV_per_atom": 62, "magnetic_order": "none"}, "notes_on_the_results": {"notes": ["Every transition is moved up by 1.15 eV, which makes the least direct gap 3.15 eV, as in HSE06. The band gap in HSE06 is 3.11 eV, and without phonons nothing is absorbed between the two.", "The transition across r²SCAN's least direct gap, at Γ, is weak: its Kane energy 2|p|²/m is 0.01 eV, as a mean over polarisations (0.02 across c and 0.00 along c). Several states lie at each end, and the Kane energy is summed over those at one end. The first transition at that point whose mean Kane energy is 1 eV or more lies 0.86 eV higher.", "The polarisations' onsets lie close together: their spread, from where one reaches 1 per μm to where all do, is 0.02 eV.", "Up to 10 eV, the mean ε₂, smoothed, has peaks of 6.8 at 4.2 eV, 5.6 at 7.7 eV and 3.7 at 9.1 eV.", "Sunlight (AM1.5G) offers 1.3 mA/cm² above the band gap of 3.11 eV, of which a film 500 nm thick on a mirror, with no reflection at its front, absorbs 0.7. With only the radiative loss of a perfect absorber with that gap, a film's efficiency would be 1.8%."]}, "run_times": {"this_property": ["HSE06 single point with band energies (18 atoms, 48 k-points, bands at 3 k-points): 26 s on 16 vCPUs (AMD EPYC).", "r²SCAN single point with independent-particle optics, 2 runs (18 atoms, 108 k-points): 15 s (1 k-point for the optics, 45 empty bands) and 10 min (69 empty bands) on 4 vCPUs (AMD EPYC).", "Together these used 49 vCPU-minutes."]}}